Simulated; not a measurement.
{"formula": "ZnGa2Se3S", "space_group": "P1", "property": "Raman spectrum", "method": {"name": "harmonic modes at Γ, from force constants, Born charges and Raman tensors by perturbation theory in r²SCAN, with Placzek's formula for a powder's areas at 532 nm and 300 K, off resonance", "program": "The DFT code, with our own scripts for the modes, their symmetries and their areas", "known_error": "In our tests on 40 insulators, half of 110 measured Raman lines were met within 1.4%, and nine in ten within 7%; the line of largest area was the one that is measured strongest in 8 of 10 crystals (whose spectra we took from memory), and no efficiency was set against a measured one."}, "notes": ["Strongest means of largest area. Widths aren't calculated, and a narrow line may stand taller.", "Only a few kinds of bond are examined in naming a mode's motion, so it may also stretch others.", "Stability away from Γ wasn't calculated.", "The remaining notes are on the crystal's structure and ground state.", "The gap in r²SCAN is typically 20 to 30% too narrow, by our tests."], "caution": "Some of these results are doubtful; see the notes after them.", "structure": {"cell": {"a": 5.497, "b": 5.516, "c": 6.636, "alpha": 114.56, "beta": 113.7, "gamma": 90.62}, "sites": [["Zn", "1a", 0, 0, 0], ["Ga", "1a", 0.5117, 0.5116, 0.0023], ["Ga", "1a", 0.7547, 0.2665, 0.51], ["Se", "1a", 0.1374, 0.1189, 0.7362], ["Se", "1a", 0.3802, 0.8766, 0.2702], ["Se", "1a", 0.8995, 0.4077, 0.2699], ["S", "1a", 0.6274, 0.6269, 0.7513]], "relaxed_in": "r²SCAN", "starting_structure": "a calculated one from the Open Quantum Materials Database"}, "values": {"lines_allowed_by_symmetry": 18, "strongest_line_cm-1": 166, "strongest_line_percent_of_area": 34, "strongest_line_efficiency_1e-9_per_cm_per_sr": 1300, "total_efficiency_1e-9_per_cm_per_sr": 3700, "lines": [{"frequency_cm-1": 85, "symmetry": "A", "area_percent_of_strongest": 14, "kinetic_energy_and_motion": "Se 52%, Zn 28%, Ga 17%"}, {"frequency_cm-1": 90, "symmetry": "A", "area_percent_of_strongest": 10, "kinetic_energy_and_motion": "Se 46%, Zn 26%, Ga 22%"}, {"frequency_cm-1": 97, "symmetry": "A", "area_percent_of_strongest": 3, "kinetic_energy_and_motion": "Zn 42%, Ga 29%, Se 25%"}, {"frequency_cm-1": 109, "symmetry": "A", "area_percent_of_strongest": 13, "kinetic_energy_and_motion": "Se 48%, Ga 41%"}, {"frequency_cm-1": 117, "symmetry": "A", "area_percent_of_strongest": 12, "kinetic_energy_and_motion": "Ga 46%, Se 32%"}, {"frequency_cm-1": 134, "symmetry": "A", "area_percent_of_strongest": 63, "kinetic_energy_and_motion": "Se 66%, Ga 30%"}, {"frequency_cm-1": 166, "symmetry": "A", "area_percent_of_strongest": 100, "kinetic_energy_and_motion": "Se 44%, S 31%, Ga 17%"}, {"frequency_cm-1": 194, "symmetry": "A", "area_percent_of_strongest": 18, "kinetic_energy_and_motion": "Se 50%, Zn 44%"}, {"frequency_cm-1": 197, "symmetry": "A", "area_percent_of_strongest": 29, "kinetic_energy_and_motion": "Se 72%, Zn 19%"}, {"frequency_cm-1": 210, "symmetry": "A", "area_percent_of_strongest": 5, "kinetic_energy_and_motion": "Se 50%, Zn 40%"}, {"frequency_cm-1": 219, "symmetry": "A", "area_percent_of_strongest": 3, "kinetic_energy_and_motion": "Se 79%"}, {"frequency_cm-1": 234, "symmetry": "A", "area_percent_of_strongest": 3, "kinetic_energy_and_motion": "Se 51%, Ga 47%"}, {"frequency_cm-1": 238, "symmetry": "A", "area_percent_of_strongest": 3, "kinetic_energy_and_motion": "Ga 53%, Se 47%"}, {"frequency_cm-1": 250, "symmetry": "A", "area_percent_of_strongest": 5, "kinetic_energy_and_motion": "Ga 55%, Se 39%"}, {"frequency_cm-1": 253, "symmetry": "A", "area_percent_of_strongest": 3, "kinetic_energy_and_motion": "Ga 59%, Se 39%"}, {"frequency_cm-1": 256, "symmetry": "A", "area_percent_of_strongest": 3, "kinetic_energy_and_motion": "S 43%, Ga 32%, Zn 20%"}, {"frequency_cm-1": 321, "symmetry": "A", "area_percent_of_strongest": 5, "kinetic_energy_and_motion": "S 76%, Ga 20%; stretches Ga–S and Zn–S"}, {"frequency_cm-1": 335, "symmetry": "A", "area_percent_of_strongest": 1, "kinetic_energy_and_motion": "S 82%, Ga 17%; stretches Ga–S"}], "optical_modes_by_where_symmetry_allows_them": {"Raman and infrared": "18A"}, "mean_electronic_permittivity": 6.43}, "ground_state": {"method": "r²SCAN", "program": "dft", "energy_above_hull_meV_per_atom": 4, "magnetic_order": "none"}, "notes_on_the_results": {"notes": ["In the vibration at 166 cm⁻¹, with the largest move of an atom taken as 0.1 Å, the first-order changes of length include +0.01 to +0.03 Å for Ga–Se (2.41 to 2.42 Å long) and +0.02 to +0.06 Å for Zn–Se (2.46 to 2.47 Å long).", "For the three strongest lines, the sites with at least 15% of the kinetic energy are: S (31%) and Se1 (27%) in the A line at 166 cm⁻¹; Se3 (33%), Se2 (33%) and Ga2 (28%) in the A line at 134 cm⁻¹; Se3 (36%), Se1 (27%) and Zn (19%) in the A line at 197 cm⁻¹. An element's sites are numbered in the structure's order.", "With a least direct gap of only 2.20 eV in r²SCAN, the Raman strengths are rough, and in our test a gap of 1.2 eV gave ZnO the wrong strongest line. They grow fast as a gap narrows, so any error in the gap shows in them, and a laser of 2.33 eV that is near the real gap, or above it, gives other strengths, by resonance.", "Polar modes are given at their transverse frequencies, with only the Raman area that is scattered within about 15 cm⁻¹ of those. Their longitudinal and oblique waves scatter at other frequencies, up to 361 cm⁻¹, and are left out of the lines, the total and the shares."]}, "run_times": {"this_property": ["r²SCAN DFPT Γ-point phonons, permittivity and Born charges with their ground state (7 atoms, 100 k-points, further k-points of its own for the field's response): 63 s on 16 vCPUs (AMD EPYC).", "r²SCAN DFPT Raman tensors and χ⁽²⁾ with their ground state (7 atoms, 80 k-points, 294-point k-mesh for the density and further k-points of its own for the field's response): 7.5 min on 16 vCPUs (AMD EPYC).", "Together these used 2.3 vCPU-hours."]}}